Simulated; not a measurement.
{"formula": "C6H10CuLi2O11", "space_group": "P-1", "property": "magnetic ground state among collinear orders", "method": {"name": "r²SCAN+rVV10", "program": "dft", "known_error": "On insulators without a U in our tests, it told rightly whether a magnet has a net moment or is an antiferromagnet in 124 of 135, missed measured ordered moments by 0.4 μB on average, and gave an order to 9 of 22 that really have none. Its competing phases and elements may have used any of our builds. Put on one zero, their energies agreed within 0.13 meV per atom in nine of ten, but about one magnetic run in fifty ended in another state."}, "notes": ["The moments are spins alone, and a site's is that within a sphere whose radius is about 0.4 of its atom's shortest bond.", "A label such as O6 counts that element's sites, in the structure's order.", "r²SCAN binds monovalent Cu in oxides too weakly against divalent Cu and the metal, by about 0.1 eV for each Cu atom in our test against measurement. So it makes Cu₂O unstable against CuO and Cu, though the real one is stable.", "This is the lowest state found from 17 collinear starts.", "Without a U, the gap in r²SCAN+rVV10 of a compound with moments on an open d shell can be several times too narrow."], "caution": "Some of these results are doubtful; see the notes after them.", "values": {"magnetic_order": "ferromagnetic", "kind_of_order_is_decided_in_this_method": false, "net_moment_μB_per_formula_unit": 1.0, "magnetisation_T": 0.043, "site_moments_μB": {"Cu": 0.7, "O6": 0.05, "O7": 0.05, "O8": 0.05, "O10": 0.05}}, "structure": {"cell": {"a": 6.578, "b": 8.73, "c": 10.64, "alpha": 79.41, "beta": 73.54, "gamma": 69.71}, "sites": [["Li", "2i", 0.0159, 0.3448, 0.0613], ["Li", "2i", 0.2091, -0.0013, 0.5025], ["Cu", "2i", 0.2922, 0.3244, 0.5169], ["H", "2i", 0.098, 0.0464, 0.2978], ["H", "2i", 0.1231, 0.8568, 0.3267], ["H", "2i", 0.1616, 0.7543, 0.0808], ["H", "2i", 0.1949, 0.849, 0.9368], ["H", "2i", 0.2864, 0.4673, 0.1159], ["H", "2i", 0.2611, 0.6757, 0.6028], ["H", "2i", 0.3093, 0.8042, 0.6688], ["H", "2i", 0.3203, 0.1346, 0.9145], ["H", "2i", 0.4992, 0.3713, 0.1997], ["H", "2i", 0.4589, 0.8388, 0.2186], ["C", "2i", 0.225, 0.281, 0.2709], ["C", "2i", 0.2372, 0.5626, 0.2976], ["C", "2i", 0.248, 0.3597, 0.7893], ["C", "2i", 0.3176, 0.4215, 0.2131], ["C", "2i", 0.3275, 0.0657, 0.7308], ["C", "2i", 0.3618, 0.1767, 0.8106], ["O", "2i", 0.0898, 0.9578, 0.3688], ["O", "2i", 0.1223, 0.7738, 0.9959], ["O", "2i", 0.1548, 0.2218, 0.1995], ["O", "2i", 0.1665, 0.4374, 0.8893], ["O", "2i", 0.1872, 0.7048, 0.2402], ["O", "2i", 0.2257, 0.2243, 0.3898], ["O", "2i", 0.2251, 0.5376, 0.4203], ["O", "2i", 0.2455, 0.4303, 0.6736], ["O", "2i", 0.3046, 0.9314, 0.7837], ["O", "2i", 0.3354, 0.1072, 0.6082], ["O", "2i", 0.3315, 0.761, 0.585]], "relaxed_in": "r²SCAN+rVV10", "starting_structure": "a measured one from the Crystallography Open Database"}, "ground_state": {"method": "r²SCAN+rVV10", "program": "dft", "energy_above_hull_meV_per_atom": 74}, "notes_on_the_results": {"notes": ["The lowest orders that were compared lie within 1 meV per magnetic atom of each other, so in this method the crystal would order only below about 10 K, if at all, unless other pairs of spins couple more strongly.", "Its volume ends 6% smaller than in the measured structure from which it began.", "The magnetic order is undecided, since the lowest states are too close to rank with confidence. One of them has opposed spins and no net moment, and the values are for another."]}}